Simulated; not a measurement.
{"formula": "MgSbAsO6", "space_group": "P-31c", "property": "spin–orbit splittings at the band edges", "method": {"name": "r²SCAN with spin–orbit coupling", "program": "dft", "known_error": "In our tests on 11 semiconductors with no atom heavier than tellurium, r²SCAN's split-off energies were typically 5% under the measured ones (in Carrier and Wei, arXiv:cond-mat/0403409), while its gaps are usually too narrow, and its spin splittings have had only one test against measurement (Sakano et al., arXiv:1205.3005)."}, "notes": ["The bands, and so the gap, were made self-consistent with spin–orbit coupling, with no atom moved.", "The crystal has an inversion, which with time reversal keeps every level twofold, so no band's spins are split.", "Coordinates of k are in the reciprocal axes of the conventional cell.", "The remaining notes are on the crystal's structure and ground state.", "The gap in r²SCAN is typically 20 to 30% too narrow, by our tests."], "structure": {"cell": {"a": 4.981, "c": 9.041}, "sites": [["Mg", "2b", 0, 0, 0], ["Sb", "2c", "1/3", "2/3", 0.25], ["As", "2d", "2/3", "1/3", 0.25], ["O", "12i", 0.0216, 0.3677, 0.6354]], "relaxed_in": "r²SCAN", "starting_structure": "a calculated one from the Alexandria database"}, "values": {"r²SCAN_gap_without_the_coupling_eV": 3.45, "r²SCAN_gap_with_the_coupling_eV": 3.45, "valence_top_at": "near k = (0.67, −0.33, 0.42)", "conduction_bottom_at": "Γ", "valence_spin_splitting_meV": 0, "valence_spin_splitting_coefficient_α_eV_Å": 0, "conduction_spin_splitting_meV": 0, "conduction_spin_splitting_coefficient_α_eV_Å": 0}, "ground_state": {"method": "r²SCAN", "program": "dft", "energy_above_hull_meV_per_atom": 51, "magnetic_order": "none"}, "notes_on_the_results": {"notes": ["Without the coupling, neither edge is a threefold level that lies clear of the other bands, so no split-off energy is given."]}, "run_times": {"this_property": ["r²SCAN+SOC single point with band energies (18 atoms, 75 k-points, with a search for the band edges over many further k-points): 10 s on 16 vCPUs (AMD EPYC)."]}}